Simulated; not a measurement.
{"formula": "YCr2C2", "space_group": "Fddd", "property": "Bader charges", "method": {"name": "r²SCAN, with Bader's analysis of the density", "program": "our DFT code", "known_error": "In our tests on over 100 crystals, our DFT code's and VASP's mean charges of an element differed by 0.01 e in the median, and by about 0.3 e at most, in perchlorates, where our DFT code's match a calculation with all the electrons."}, "notes": ["A Bader charge is not an oxidation state: in a salt it's usually smaller, and in an alloy it also counts how the atoms share the space.", "Our own script averages the atoms' charges, and gives any maximum of the density on a bond between two like atoms of a non-metal or metalloid to those atoms.", "Electrons between the atoms, as in an electride, count as an atom's unless the density has a maximum there.", "The remaining notes are on the crystal's structure and ground state.", "r²SCAN puts the magnetic metals Cr, Fe and Co too low in energy beside many of their compounds, so one that has been made can seem unstable, most of all where that element is among its competing phases.", "r²SCAN can give a metal moments that are too large, or that the real one lacks, and can choose the wrong order."], "structure": {"origin_choice": 2, "cell": {"a": 6.462, "b": 8.605, "c": 8.746}, "sites": [["Y", "8a", 0.125, 0.125, 0.125], ["Cr", "16g", 0.125, 0.125, 0.4919], ["C", "16f", 0.125, 0.4194, 0.125]], "relaxed_in": "r²SCAN", "starting_structure": "a guess, made by putting other elements into a structure that a learned potential had relaxed, and scaling its cell"}, "values": {"mean_charges_e": {"Y": 1.69, "Cr": 0.93, "C": -1.77}, "mean_basin_volumes_Å3": {"Y": 14.0, "Cr": 10.0, "C": 13.3}}, "ground_state": {"method": "r²SCAN", "program": "our DFT code", "energy_above_hull_meV_per_atom": 48, "magnetic_order": "antiferromagnetic"}, "run_times": {"this_property": ["Our DFT code, r²SCAN single point with Bader charges (10 atoms, 9×9×9 k-mesh, spin-polarised): 19 s on 16 vCPUs (AMD EPYC)."]}}